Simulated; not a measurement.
{"reaction": "[Co(H₂O)₆]²⁺ + C₆H₁₂NO₄⁻ ⇌ [Co(C₆H₁₂NO₄)(H₂O)₂]⁺ + 4 H₂O", "what": "Binding of C₆H₁₂NO₄⁻, to give Co(II) with 1 × bicinate, at a net charge of +1", "ligand": {"name": "bicinate", "as_a_neutral_molecule": "C₆H₁₃NO₄", "SMILES_without_its_movable_protons,_and_with_its_donors_numbered": "[N:1](CC[O-:4])(CC[O-:5])CC([O-:2])=[O:3]"}, "about": "An equilibrium in water at 25 °C and infinite dilution, of the sort that decides what wet etches, cleans and polishes dissolve and keep in solution. A complex here has one central atom, and is given in its lowest form found, with whatever number of bound waters that has. Ions and ligands are crossed to fill series, so many of these species would really precipitate, polymerise or react further, or form too slowly to be seen, and none of that is considered.", "series": ["Binding of C₆H₁₂NO₄⁻, to give M(II) with 1 × bicinate, at a net charge of +1", "Binding of L, with a charge of −1, to give Co(II) with 1 × L, at a net charge of +1", "Binding of C₆H₁₂NO₄⁻, to give Co(II) with n × bicinate, at a net charge of +2 − n"], "method": {"solvent": "There are two models of the water, both inside a continuum. The fuller one gives each solute 12 explicit outer waters, beyond any that are bound to its centre. The other has no outer waters. The continuum has no hydrogen bonds, and hydrates small or highly charged ions too weakly, so without outer waters a reaction that neutralises charge is often too favourable by many powers of ten.", "structures": "The learned potential OrbMol-v2, with a cheap continuum and corrections from DFT, searched the number of bound waters, the donors, the protons' places, the shape and the conformation. The lowest forms were then relaxed in B3LYP-D4 by PySCF, in C-PCM water with SMD's radii, with def2-SVP on H to F, def2-TZVP on heavier atoms (less the main groups' f functions), and diffuse functions on N, chalcogens and halogens. They were ranked by their free energy in ωB97M-V, the main method, less 8 kJ/mol for each bound water, which is our estimate of its gain from outer waters. The lowest was given outer waters, as were any close second and any likely form with one or two more bound waters, which may last only among outer ones. The lowest of those was then taken, by that method and the potential's vibrations, or by DFT's own where those were in doubt. It's used in every method. The model with no outer waters uses the form from which that cluster was begun, which needn't be its own lowest. Except under its clusters, a species is described below as it is with no outer waters.", "outer_waters": "The learned potential searched about 250 arrangements of the outer waters on that form, and B3LYP-D4 relaxed the whole of the likeliest cluster in which the solute keeps its protons and ligands. Its vibrations are from one-sided differences of DFT's forces, less the potential's estimate of their anharmonic error. A solute X has the chemical potential of X(H₂O)₁₂, less that of (H₂O)₁₂ at a twelfth of the liquid's concentration. One minimum so stands for the liquid's many arrangements. Bound waters may come off as it relaxes, which leaves more than 12 outer ones, and those further ones are subtracted at water's own chemical potential. The solute's conformation isn't searched again among the waters, so it may keep an inner hydrogen bond that they would really open. A free ligand, or an ion with only water's ligands, usually has the mean of two or three independent searches. Any CCSD(T) value with outer waters is ωB97M-V's, plus what CCSD(T) changes in the reaction without them, in which each proton is for this counted as H₃O⁺ less H₂O. There is none if a species has another form among the waters.", "free_energies": "All methods share the terms for nuclear motion: a rigid rotor with B3LYP-D4's unscaled harmonic vibrations, from differences of its forces, with Grimme's free-rotor entropy for modes under about 100 cm⁻¹. Small imaginary wavenumbers, which waters' nearly free turns often give, count as real. The terms include the spin's multiplicity and the symmetry number, which for a complex and its clusters is that of its donors on the nearest ideal polyhedron, halved if it's chiral and its ligand isn't. A linear complex has the whole molecule's, if that is larger. Other forms, conformers and orbital degeneracy aren't counted. Solutes are at 1 mol/L, and water is the pure liquid.", "energies": "Final energies are single points by PySCF, in the def2-TZVPD basis with density fitting, in SMD's continuum of water at 25 °C, with SMD18's radii for Br and I and at least 2 Å for each metal. Elements past Kr have def2's scalar-relativistic core potentials, and there is no other relativity, no spin–orbit coupling and no counterpoise correction. The second continuum is C-PCM, with 1.2 times the van der Waals radii (1.32 Å for H, and at least 2.4 Å for metals) and no surface tensions. The values in a vacuum are on the same structures. There most ions with two or more negative charges don't bind their last electrons, which only the basis holds in. Open shells are unrestricted. Several fillings of the centre's open shell were tried where its levels lie close.", "water": "With outer waters, a water molecule's chemical potential is the step from (H₂O)₁₂ to (H₂O)₁₃, by the means of about 16 searches of each. Without them, it's that of one molecule in the continuum, at 55.34 mol/L.", "properties": "Charges, spins and Wiberg's bond orders are of ωB97M-V's orbitals in SMD, in intrinsic atomic orbitals that are built on the free atoms' Hartree–Fock orbitals. The frontier levels are that calculation's too, where the lowest empty one is often a diffuse state, and the dipole is about the centre of mass.", "tests": "Of 464 species that were searched again with twice the starts, 13 came out over 14 kJ/mol lower with outer waters, which is 2.5 powers of ten in a constant, and 13 as much higher. The largest fall was 25 kJ/mol. Of 925 searches of outer waters on ions that had several, 1 ended over 25 kJ/mol above their middle one, or the lower of two. Such a stray is left out, but wouldn't be noticed in a complex with a ligand, which nearly always has only one. In 189 reactions with no outer waters, ωB97M-V/def2-QZVPPD was 2.9 kJ/mol from the main method on average (4.2% of their free energies' mean size). In 189 reactions with no outer waters, ωB97M-V by Psi4 was 0.9 kJ/mol from the main method on average (1.3% of their free energies' mean size).", "runs": "The runs below include those on rival forms, whose warnings needn't apply to the forms that are used."}, "results": [{"model": "with 12 outer waters", "equation": "[Co(H₂O)₆]²⁺ + C₆H₁₂NO₄⁻ ⇌ [Co(C₆H₁₂NO₄)(H₂O)₂]⁺ + 4 H₂O", "known_error": "Against 553 binding constants that were measured, or follow from measured constants, ωB97M-V's values with 12 outer waters were 2.5 powers of ten off on average (50% of their mean size), with a mean error of +1.8. The other methods' average misses were: PBE0-D3(BJ) 3.3, r²SCAN-D4 2.9, CCSD(T) 2.5 (on 131). Between like-charged cases that differ only in the ion or the ligand, the 2741 changes were off by 67% of their measured mean size, and 92% of the 1754 of a power of ten or more had the right sign. Within one oxidation state, the 2708 changes were off by 67% of their measured mean size, and 92% of the 1736 of a power of ten or more had the right sign. The check of ωB97M-V, whose marks were 2 powers of ten, 50% and 85%, was missed. For the 80 with a ligand that we class, like this one, as binding by three or more donors, the mean error was +6.2, with a standard deviation of 4.0. For the 137 with this case's charges, the mean error was +1.3, with a standard deviation of 2.0. For the 52 with this ion, the mean error was +2.8, with a standard deviation of 2.4. Too few have this ligand to give an error for those.", "scatter": "Independent searches of one solute's outer waters scatter by about 6 kJ/mol, which here is a standard deviation of about 1.3 in the value.", "log₁₀ K of binding": {"ωB97M-V": 10.9, "PBE0-D3(BJ)": 13.5, "r²SCAN-D4": 12.3}, "agreement": "The 3 methods agree in sign, and span 2.6, or 24% of ωB97M-V's value. They share the structures and the model of the water, whose errors aren't in that spread."}, {"model": "with no outer waters", "equation": "[Co(H₂O)₆]²⁺ + C₆H₁₂NO₄⁻ ⇌ [Co(C₆H₁₂NO₄)(H₂O)₂]⁺ + 4 H₂O", "known_error": "Against 553 binding constants that were measured, or follow from measured constants, ωB97M-V's values with no outer waters were 9.3 powers of ten off on average (185% of their mean size), with a mean error of +9.3. The other methods' average misses were: PBE0-D3(BJ) 10.0, r²SCAN-D4 10.1, LC-ωPBE-D3(BJ) 10.4, CCSD(T) 9.1 (on 188). Between like-charged cases that differ only in the ion or the ligand, the 2741 changes were off by 121% of their measured mean size, and 93% of the 1754 of a power of ten or more had the right sign. Within one oxidation state, the 2708 changes were off by 120% of their measured mean size, and 93% of the 1736 of a power of ten or more had the right sign. The check of ωB97M-V, whose marks were 2 powers of ten, 50% and 85%, was missed. For the 80 with a ligand that we class, like this one, as binding by three or more donors, the mean error was +16.8, with a standard deviation of 9.9. For the 137 with this case's charges, the mean error was +7.7, with a standard deviation of 4.2. For the 52 with this ion, the mean error was +7.8, with a standard deviation of 5.1. Too few have this ligand to give an error for those.", "log₁₀ K of binding": {"ωB97M-V": 17.6, "PBE0-D3(BJ)": 17.3, "r²SCAN-D4": 16.7, "LC-ωPBE-D3(BJ)": 20.1}, "agreement": "The 4 methods agree in sign, and span 3.4, or 19% of ωB97M-V's value. They share the structures and the model of the water, whose errors aren't in that spread.", "in_another_continuum": {"ωB97M-V in C-PCM": 20.1}}], "free_energy's_parts_kJ_per_mol": {"ωB97M-V energy in a vacuum": -751.0, "ωB97M-V SMD solvation": 712.2, "B3LYP-D4 nuclear motion, with spin and symmetry": -61.8, "total with no outer waters": -100.6, "ωB97M-V change to the model with outer waters": 38.5, "total with 12 outer waters": -62.1}, "species": [{"species": "[Co(H₂O)₆]²⁺", "spin": "quartet", "spins_tried": ["quartet"], "ωB97M-V_⟨S²⟩": 3.754, "coordination_number": 6, "shape": "octahedral", "bonds_to_the_centre": [{"donor": "H₂O", "B3LYP-D4_lengths_Å": [2.112, 2.113, 2.113, 2.126, 2.126, 2.126], "ωB97M-V_bond_orders": [0.16, 0.16, 0.16, 0.16, 0.16, 0.16]}], "ωB97M-V_charges_e": {"Co": 1.44, "H₂O, on average": 0.09}, "ωB97M-V_spin_on_the_centre": 2.8, "most_positive_proton": {"on": "O", "ωB97M-V_charge_e": 0.436, "B3LYP-D4_bond_length_Å": 0.971}, "ωB97M-V_levels_eV": {"highest filled": -10.672, "lowest empty": 0.311}, "ωB97M-V_dipole_D": 8.37, "ωB97M-V_SMD_solvation_energy_kJ_per_mol": -928.8, "B3LYP-D4_zero_point_energy_kJ_per_mol": 384.8, "B3LYP-D4_symmetric_stretch_of_the_bonds_to_the_centre_cm⁻¹": 346, "symmetry_number": 24, "searched": {"relaxations by the learned potential": 396, "constitutions ranked by DFT": 13, "forms that DFT began to relax": 12}, "other_forms": [{"form": "[Co(H₂O)₅]²⁺", "spin": "quartet", "shape": "trigonal bipyramidal", "donors": {"H₂O": 5}, "free_energy_above_it_with_no_outer_waters_kJ_per_mol": {"ωB97M-V": 27.5, "PBE0-D3(BJ)": 23.6, "r²SCAN-D4": 29.8, "LC-ωPBE-D3(BJ)": 21.7}}], "its_clusters_with_outer_waters": [{"hydrogen_bonds_given_to_the_outer_waters": 12, "hydrogen_bonds_taken_from_them": 6, "ωB97M-V_charge_on_them_e": 0.52, "B3LYP-D4_bonds_to_the_centre_Å": {"H₂O": [2.138, 2.142, 2.143, 2.153, 2.156, 2.156]}, "ωB97M-V_chemical_potential_less_that_with_no_outer_waters_kJ_per_mol": -12.3}, {"hydrogen_bonds_given_to_the_outer_waters": 12, "hydrogen_bonds_taken_from_them": 3, "ωB97M-V_charge_on_them_e": 0.63, "B3LYP-D4_bonds_to_the_centre_Å": {"H₂O": [2.072, 2.134, 2.137, 2.148, 2.15, 2.172]}, "ωB97M-V_chemical_potential_less_that_with_no_outer_waters_kJ_per_mol": -23.4}, {"hydrogen_bonds_given_to_the_outer_waters": 12, "hydrogen_bonds_taken_from_them": 4, "ωB97M-V_charge_on_them_e": 0.59, "B3LYP-D4_bonds_to_the_centre_Å": {"H₂O": [2.073, 2.13, 2.151, 2.156, 2.162, 2.167]}, "ωB97M-V_chemical_potential_less_that_with_no_outer_waters_kJ_per_mol": -14.9}]}, {"species": "C₆H₁₂NO₄⁻", "spin": "singlet", "the_ligands'_movable_protons_are_on": {"alcohol O": 2}, "most_positive_proton": {"on": "O", "ωB97M-V_charge_e": 0.372, "B3LYP-D4_bond_length_Å": 0.985}, "ωB97M-V_most_negative_donor's_charge_e": -0.76, "ωB97M-V_levels_eV": {"highest filled": -7.805, "lowest empty": 1.123}, "ωB97M-V_dipole_D": 12.23, "ωB97M-V_SMD_solvation_energy_kJ_per_mol": -266.5, "B3LYP-D4_zero_point_energy_kJ_per_mol": 498.7, "symmetry_number": 1, "searched": {"relaxations by the learned potential": 440, "constitutions ranked by DFT": 7, "forms that DFT began to relax": 13}, "its_clusters_with_outer_waters": [{"hydrogen_bonds_given_to_the_outer_waters": 0, "hydrogen_bonds_taken_from_them": 7, "ωB97M-V_charge_on_them_e": -0.53, "ωB97M-V_chemical_potential_less_that_with_no_outer_waters_kJ_per_mol": -14.4}, {"hydrogen_bonds_given_to_the_outer_waters": 0, "hydrogen_bonds_taken_from_them": 7, "ωB97M-V_charge_on_them_e": -0.47, "ωB97M-V_chemical_potential_less_that_with_no_outer_waters_kJ_per_mol": -15.6}, {"hydrogen_bonds_given_to_the_outer_waters": 0, "hydrogen_bonds_taken_from_them": 7, "ωB97M-V_charge_on_them_e": -0.48, "ωB97M-V_chemical_potential_less_that_with_no_outer_waters_kJ_per_mol": -11.0}]}, {"species": "[Co(C₆H₁₂NO₄)(H₂O)₂]⁺", "spin": "quartet", "spins_tried": ["quartet"], "ωB97M-V_⟨S²⟩": 3.755, "coordination_number": 6, "shape": "distorted octahedral", "opposite_each_other": ["H₂O and amine N of C₆H₁₂NO₄", "H₂O and carboxyl O of C₆H₁₂NO₄"], "bonds_to_the_centre": [{"donor": "carboxyl O of C₆H₁₂NO₄", "B3LYP-D4_lengths_Å": [2.023], "ωB97M-V_bond_orders": [0.22]}, {"donor": "alcohol OH of C₆H₁₂NO₄", "B3LYP-D4_lengths_Å": [2.153, 2.157], "ωB97M-V_bond_orders": [0.15, 0.14]}, {"donor": "amine N of C₆H₁₂NO₄", "B3LYP-D4_lengths_Å": [2.184], "ωB97M-V_bond_orders": [0.18]}, {"donor": "H₂O", "B3LYP-D4_lengths_Å": [2.112, 2.178], "ωB97M-V_bond_orders": [0.16, 0.13]}], "ωB97M-V_charges_e": {"Co": 1.4, "C₆H₁₂NO₄": -0.56, "H₂O, on average": 0.08}, "ωB97M-V_spin_on_the_centre": 2.77, "the_ligands'_movable_protons_are_on": {"alcohol O, bound to the centre": 2}, "most_positive_proton": {"on": "O", "ωB97M-V_charge_e": 0.436, "B3LYP-D4_bond_length_Å": 0.971}, "ωB97M-V_levels_eV": {"highest filled": -9.247, "lowest empty": 0.611}, "ωB97M-V_dipole_D": 15.08, "ωB97M-V_SMD_solvation_energy_kJ_per_mol": -359.9, "B3LYP-D4_zero_point_energy_kJ_per_mol": 637.2, "symmetry_number": 1, "searched": {"relaxations by the learned potential": 264, "constitutions ranked by DFT": 32, "forms that DFT began to relax": 9}, "other_forms": [{"form": "[Co(C₆H₁₂NO₄)(H₂O)₃]⁺", "spin": "quartet", "shape": "octahedral", "donors": {"amine N of C₆H₁₂NO₄": 1, "alcohol OH of C₆H₁₂NO₄": 1, "carboxyl O of C₆H₁₂NO₄": 1, "H₂O": 3}, "the_ligands'_movable_protons_are_on": {"alcohol O": 1, "alcohol O, bound to the centre": 1}, "free_energy_above_it_with_no_outer_waters_kJ_per_mol": {"ωB97M-V": 21.9, "PBE0-D3(BJ)": 20.5, "r²SCAN-D4": 18.6, "LC-ωPBE-D3(BJ)": 27.3}}, {"form": "[Co(C₆H₁₂NO₄)(H₂O)]⁺", "spin": "quartet", "shape": "trigonal bipyramidal", "donors": {"amine N of C₆H₁₂NO₄": 1, "alcohol OH of C₆H₁₂NO₄": 2, "carboxyl O of C₆H₁₂NO₄": 1, "H₂O": 1}, "the_ligands'_movable_protons_are_on": {"alcohol O, bound to the centre": 2}, "free_energy_above_it_with_no_outer_waters_kJ_per_mol": {"ωB97M-V": 11.6, "PBE0-D3(BJ)": 4.9, "r²SCAN-D4": 8.5, "LC-ωPBE-D3(BJ)": 4.1}}], "B3LYP-D4_harmonic_wavenumbers_cm⁻¹": "45 67 76 88 123 132 139 145 148 169 174 206 231 235 256 284 288 314 321 325 355 364 380 383 424 453 472 518 534 553 554 557 603 727 838 877 898 916 937 980 1008 1049 1051 1074 1079 1130 1168 1197 1216 1246 1279 1286 1313 1315 1336 1373 1386 1400 1432 1440 1447 1448 1467 1479 1482 1561 1569 1623 3038 3041 3061 3061 3070 3112 3115 3121 3125 3126 3754 3755 3775 3776 3831 3832", "B3LYP-D4_atoms_Å": "Co 0.000 0.000 0.000; N 2.095 -0.428 -0.444; C 2.600 0.770 -1.154; C 1.620 1.217 -2.221; O 0.355 1.440 -1.566; C 2.744 -0.630 0.871; C 1.900 -1.526 1.757; O 0.599 -0.913 1.856; C 2.136 -1.643 -1.286; C 0.765 -2.246 -1.603; O -0.269 -1.660 -1.125; O 0.724 -3.271 -2.305; H 2.720 1.574 -0.414; H 3.585 0.579 -1.613; H 1.969 2.152 -2.684; H 1.496 0.457 -3.008; H 2.850 0.354 1.349; H 3.753 -1.065 0.759; H 1.798 -2.539 1.338; H 2.353 -1.600 2.756; H 2.632 -1.431 -2.245; H 2.736 -2.427 -0.801; O 0.093 1.797 1.228; O -2.092 0.208 0.208; H -0.350 1.574 -2.220; H -0.028 -1.509 2.294; H 0.657 1.672 2.008; H 0.488 2.538 0.741; H -2.418 0.697 0.981; H -2.617 -0.607 0.168", "forms_compared_with_outer_waters": {"about": "Each is from its own search, and as DFT left it. Their free energies are by ωB97M-V and the learned potential's vibrations, and are unsure by about 10 kJ/mol. ", "forms": [{"form": "[Co(C₆H₁₂NO₄)(H₂O)₂]⁺", "spin": "quartet", "shape": "octahedral", "donors": {"amine N of C₆H₁₂NO₄": 1, "alcohol OH of C₆H₁₂NO₄": 2, "carboxyl O of C₆H₁₂NO₄": 1, "H₂O": 2}, "the_ligands'_movable_protons_are_on": {"alcohol O, bound to the centre": 2}, "free_energy_kJ_per_mol": 0}, {"form": "[Co(C₆H₁₂NO₄)(H₂O)₃]⁺", "spin": "quartet", "shape": "octahedral", "donors": {"amine N of C₆H₁₂NO₄": 1, "alcohol OH of C₆H₁₂NO₄": 1, "carboxyl O of C₆H₁₂NO₄": 1, "H₂O": 3}, "the_ligands'_movable_protons_are_on": {"alcohol O": 1, "alcohol O, bound to the centre": 1}, "free_energy_kJ_per_mol": 13}]}, "its_clusters_with_outer_waters": [{"hydrogen_bonds_given_to_the_outer_waters": 6, "hydrogen_bonds_taken_from_them": 5, "ωB97M-V_charge_on_them_e": 0.21, "B3LYP-D4_bonds_to_the_centre_Å": {"carboxyl O of C₆H₁₂NO₄": [2.08], "alcohol OH of C₆H₁₂NO₄": [2.155, 2.18], "amine N of C₆H₁₂NO₄": [2.185], "H₂O": [2.091, 2.159]}, "ωB97M-V_chemical_potential_less_that_with_no_outer_waters_kJ_per_mol": -28.2}], "the_first_cluster's_B3LYP-D4_atoms_Å": "Co 0.000 0.000 0.000; N 1.928 -0.358 -0.966; C 2.414 0.988 -1.342; C 1.327 1.766 -2.062; O 0.155 1.795 -1.228; C 2.751 -1.005 0.081; C 1.974 -2.124 0.755; O 0.753 -1.575 1.264; C 1.729 -1.233 -2.136; C 0.289 -1.674 -2.364; O -0.606 -1.254 -1.545; O 0.054 -2.419 -3.334; H 2.691 1.515 -0.419; H 3.311 0.927 -1.983; H 1.674 2.793 -2.255; H 1.069 1.302 -3.026; H 3.011 -0.241 0.826; H 3.689 -1.405 -0.341; H 1.749 -2.938 0.048; H 2.575 -2.542 1.579; H 2.063 -0.733 -3.058; H 2.341 -2.144 -2.051; O 0.717 1.259 1.601; O -1.927 0.247 0.773; H -0.656 1.978 -1.796; H 0.101 -2.304 1.477; H 0.392 1.035 2.505; H 0.523 2.209 1.469; H -2.175 1.184 1.028; H -2.744 -0.187 0.419; O -2.781 -0.272 -3.019; H -2.128 -0.644 -2.384; H -2.660 -0.836 -3.822; O -0.273 0.671 4.092; H -0.893 -0.081 3.919; H 0.317 0.385 4.805; O -1.106 -3.371 1.838; H -1.576 -2.734 2.420; H -1.621 -3.354 0.991; O -2.513 2.740 1.492; H -2.431 2.755 2.476; H -1.728 3.241 1.180; O -2.068 2.760 4.221; H -1.414 2.025 4.292; H -2.811 2.493 4.783; O -5.342 -0.213 -2.140; H -4.430 -0.199 -2.528; H -5.630 0.713 -2.131; O -2.111 -2.079 -4.968; H -2.695 -2.852 -4.959; H -1.357 -2.315 -4.373; O -0.071 3.752 0.634; H 0.361 4.606 0.486; H 0.075 3.212 -0.179; O -4.208 -1.069 0.150; H -4.746 -0.737 -0.615; H -4.804 -1.103 0.913; O -1.917 2.273 -2.760; H -2.297 1.375 -2.944; H -2.611 2.752 -2.281; O -2.449 -3.103 -0.546; H -1.794 -2.515 -0.982; H -3.167 -2.483 -0.290; O -2.080 -1.133 3.176; H -2.080 -0.626 2.328; H -2.975 -1.039 3.536"}], "run_times": ["a search by a learned potential (OrbMol-v2, with a cheap continuum), with single points by B3LYP-D4 in C-PCM water in PySCF, 3 runs (3 to 22 atoms): 18 to 286 s each on 8 vCPUs (AMD EPYC).", "relaxation of the likeliest forms by B3LYP-D4 in C-PCM water, in PySCF, 4 runs (22 to 23 atoms): 225 to 1,046 s each on 8 vCPUs (AMD EPYC, Intel Xeon).", "a search by a learned potential (OrbMol-v2, with a cheap continuum), with single points and forces by B3LYP-D4 in C-PCM water in PySCF (22 atoms): 264 s on 8 vCPUs (AMD EPYC).", "relaxation of the likeliest forms by B3LYP-D4 in C-PCM water, in PySCF (3 atoms): 17 s on 4 vCPUs (AMD EPYC).", "vibrations by B3LYP-D4 in C-PCM water, in PySCF (3 atoms): 5 s on 4 vCPUs (AMD EPYC).", "def2-TZVPD single points in PySCF, in four functionals in SMD water, and in ωB97M-V also in C-PCM and a vacuum, 7 runs (3 to 23 atoms): 11 to 1,092 s each on 4 vCPUs (AMD EPYC).", "vibrations by B3LYP-D4 in C-PCM water, in PySCF, 4 runs (16 to 27 atoms): 251 to 1,721 s each on 16 vCPUs (AMD EPYC, Intel Xeon).", "a search of outer waters by a learned potential (OrbMol-v2, with a cheap continuum), 8 runs (55 to 69 atoms): 938 to 2,126 s each on 32 vCPUs (AMD EPYC).", "relaxation with outer waters by B3LYP-D4 in C-PCM water, in PySCF, 6 runs (55 to 59 atoms): 736 to 1,806 s each on 16 vCPUs (AMD EPYC, Intel Xeon).", "vibrations with outer waters by B3LYP-D4 in C-PCM water, in PySCF, 21 runs (55 to 66 atoms): 1,474 to 3,780 s each on 32 vCPUs (AMD EPYC, Intel Xeon).", "def2-TZVPD single points in PySCF, in three functionals in SMD water, 3 runs (55 atoms): 1,372 to 1,709 s each on 16 vCPUs (AMD EPYC).", "a search by a learned potential (OrbMol-v2, with a cheap continuum), with single points by B3LYP-D4 in C-PCM water in PySCF (23 atoms): 289 s on 16 vCPUs (AMD EPYC).", "a search by a learned potential (OrbMol-v2, with a cheap continuum), with single points and forces by B3LYP-D4 in C-PCM water in PySCF, 2 runs (23 to 39 atoms): 237 to 2,278 s each on 16 vCPUs (AMD EPYC).", "def2-TZVPD single points in PySCF, in three functionals in SMD water, 5 runs (59 to 69 atoms): 695 to 2,360 s each on 32 vCPUs (AMD EPYC, Intel Xeon).", "relaxation of the likeliest forms by B3LYP-D4 in C-PCM water, in PySCF (33 atoms): 3,316 s on 16 vCPUs (AMD EPYC).", "def2-TZVPD single points in PySCF, in four functionals in SMD water, and in ωB97M-V also in C-PCM and a vacuum, 4 runs (27 to 33 atoms): 779 to 1,795 s each on 8 vCPUs (AMD EPYC, Intel Xeon).", "vibrations by B3LYP-D4 in C-PCM water, in PySCF, 2 runs (30 to 33 atoms): 1,178 to 1,455 s each on 32 vCPUs (AMD EPYC).", "relaxation with outer waters by B3LYP-D4 in C-PCM water, in PySCF, 2 runs (66 to 69 atoms): 2,014 to 2,820 s each on 32 vCPUs (AMD EPYC)."]}